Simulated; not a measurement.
{"formula": "Pd2Si", "space_group": "P-62m", "property": "band gap", "method": {"name": "HSE06, without phonons or spin–orbit coupling", "program": "dft", "known_error": "In our tests HSE06 closed several narrow gaps, of up to 0.3 eV, and an optical one of 0.75 eV. A zero can also be false where the real crystal has a lower symmetry."}, "structure": {"cell": {"a": 6.464, "c": 3.509}, "sites": [["Pd", "3f", 0.3937, 0, 0], ["Pd", "3g", 0.7354, 0, 0.5], ["Si", "1a", 0, 0, 0], ["Si", "2d", "1/3", "2/3", 0.5]], "relaxed_in": "r²SCAN", "starting_structure": "a measured one from the Crystallography Open Database"}, "values": {"band_gap_eV": 0.0}, "measured": ["Measured: band gap 0 eV (a metal, no gap)."], "ground_state": {"method": "r²SCAN", "program": "dft", "energy_above_hull_meV_per_atom": 0, "band_gap_eV": 0.0, "magnetic_order": "none"}, "run_times": {"this_property": ["HSE06 single point with band energies (9 atoms, 200 k-points, bands at 1 k-point): 24 s on 16 vCPUs (AMD EPYC)."]}}